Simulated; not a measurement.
{"formula": "Lu2SiO5", "space_group": "C2/c", "property": "self-trapping of a carrier as a small polaron", "of": {"carrier": "hole"}, "method": {"name": "r²SCAN supercell at one k-point, searched from several distortions in PBEsol, with the carrier's self-interaction avoided by taking its energy from an orbital of the distorted, neutral cell and its forces from a run with a twentieth of it, and corrected for the cell's size", "program": "VASP 6.6.1, with our DFT code for the permittivities, and pydefect 0.10.1 for the correction", "known_error": "In 34 cases in oxides and halides, of which only three were free holes, it agreed with measurement on whether a carrier traps itself."}, "notes": ["The remaining notes are on the crystal's structure and ground state.", "The gap in r²SCAN is typically 20 to 30% too narrow, by our tests."], "structure": {"cell": {"a": 14.256, "b": 6.641, "c": 10.225, "beta": 122.16}, "sites": [["Lu", "8f", 0.0371, 0.2438, 0.4675], ["Lu", "8f", 0.1408, 0.1225, 0.8371], ["Si", "8f", 0.1823, 0.4076, 0.3067], ["O", "8f", 0.0177, 0.0969, 0.8976], ["O", "8f", 0.0889, 0.4918, 0.1367], ["O", "8f", 0.1203, 0.2108, 0.325], ["O", "8f", 0.2018, 0.1502, 0.6769], ["O", "8f", 0.202, 0.4281, 0.9367]], "relaxed_in": "r²SCAN", "starting_structure": "a measured one from the Crystallography Open Database"}, "values": {"trapping_energy_eV": null}, "ground_state": {"method": "r²SCAN", "program": "our DFT code", "energy_above_hull_meV_per_atom": 0, "magnetic_order": "none"}, "notes_on_the_results": {"notes": ["The supercell has 96 atoms, and its images lie 10.2 Å apart. In that cell, at one mean-value k-point, away from Γ, VASP relaxed six starting distortions with PBEsol, and then with r²SCAN the two lowest that stayed localised. In r²SCAN, at that k-point, the undistorted cell's highest filled orbital is 68% on O and 32% on Lu, counting only what lies within spheres about the atoms. The hole's level is the energy of the highest filled orbital of the distorted, neutral cell.", "Self-trapping energy: not settled, since r²SCAN puts Lu's 4f levels so high that they make much of the valence-band top, from which the hole's energy is counted.", "In the lowest state whose relaxation finished in r²SCAN, the hole traps itself and gains 0.73 eV over a free one at the valence-band top, and its level lies 2.01 eV above that edge. These numbers, and the structure below, are only for information and may be wrong.", "The carrier is shared by two O, which close from 2.72 to 2.40 Å and hold 36% of its orbital each.", "These energies already include pydefect's correction for the cell's small size, mostly for the ions' polarisation beyond it. It lowers the hole's energy by 0.37 eV and deepens its level by 0.74 eV, but those parts depend on the supercell. The correction uses a high-frequency permittivity of 3.3 to 3.4 by axis, and a static permittivity of 9.4 to 12.2 by axis.", "The remaining notes are on the crystal's structure and ground state.", "An estimate puts this formula's other structure higher. It rests on a stored DFT result in our DFT code's r²SCAN."]}, "run_times": {"this_property": ["Our DFT code, r²SCAN single point (32 atoms, 30 k-points): 24 s on 4 vCPUs (AMD EPYC).", "Our DFT code, r²SCAN DFPT Γ-point phonons, permittivity and Born charges with their ground state (32 atoms, 30 k-points, further k-points of its own for the field's response): 1.9 min on 16 vCPUs (AMD EPYC).", "pydefect, finite-size charge corrections, 8 runs: 3 to 8 s each on 4 vCPUs (AMD EPYC), summing to 31 s."]}}